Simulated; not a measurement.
{"formula": "ScTiSbO6", "space_group": "P-31c", "property": "Bader charges", "method": {"name": "r²SCAN, with Bader's analysis of the density", "program": "our DFT code", "known_error": "In our tests on over 100 crystals, our DFT code's and VASP's mean charges of an element differed by 0.01 e in the median, and by about 0.3 e at most, in perchlorates, where our DFT code's match a calculation with all the electrons."}, "notes": ["A Bader charge is not an oxidation state: in a salt it's usually smaller, and in an alloy it also counts how the atoms share the space.", "Our own script averages the atoms' charges, and gives any maximum of the density on a bond between two like atoms of a non-metal or metalloid to those atoms.", "The values leave out spin–orbit coupling.", "The remaining notes are on the crystal's structure and ground state.", "In a wide-gap oxide of Ti, V, Nb, Ta, Mo or W, the gap in r²SCAN is typically 0 to 15% below the measured edge of absorption, by our tests."], "structure": {"cell": {"a": 5.103, "c": 9.12}, "sites": [["Sc", "2b", 0, 0, 0], ["Ti", "2c", "1/3", "2/3", 0.25], ["Sb", "2d", "2/3", "1/3", 0.25], ["O", "12i", 0.0025, 0.3497, 0.1334]], "relaxed_in": "r²SCAN", "starting_structure": "a calculated one from the Alexandria database"}, "values": {"mean_charges_e": {"Sc": 2.21, "Ti": 2.36, "Sb": 3.07, "O": -1.27}, "mean_basin_volumes_Å3": {"Sc": 8.8, "Ti": 6.8, "Sb": 8.8, "O": 13.1}}, "ground_state": {"method": "r²SCAN", "program": "our DFT code", "energy_above_hull_meV_per_atom": 58, "magnetic_order": "none"}, "run_times": {"this_property": ["Our DFT code, r²SCAN single point with Bader charges (18 atoms, 256 k-points): 19 s on 4 vCPUs (AMD EPYC)."]}}